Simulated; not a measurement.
{"formula": "ZnNi2O4", "space_group": "I4_1/amd", "property": "Bader charges", "method": {"name": "r²SCAN+U (U = 2.4 eV on Ni), with Bader's analysis of the density", "program": "our DFT code", "known_error": "In our tests on over 100 crystals, our DFT code's and VASP's mean charges of an element differed by 0.01 e in the median, and by about 0.3 e at most, in perchlorates, where our DFT code's match a calculation with all the electrons."}, "notes": ["A Bader charge is not an oxidation state: in a salt it's usually smaller, and in an alloy it also counts how the atoms share the space.", "Our own script averages the atoms' charges, and gives any maximum of the density on a bond between two like atoms of a non-metal or metalloid to those atoms.", "The remaining notes are on the crystal's structure and ground state.", "In our tests on oxides, the gap in r²SCAN with a U missed measured ones by 0.5 eV on average, and was about as often too wide as too narrow.", "r²SCAN+U can choose the wrong magnetic order, or give one to a crystal that really has none.", "With a U, an order of the d orbitals can distort a crystal far more than it really does."], "caution": "The crystal's structure or ground state is in some doubt; see the notes after the results.", "structure": {"origin_choice": 2, "cell": {"a": 5.602, "c": 8.801}, "sites": [["Zn", "4a", 0, 0.75, 0.125], ["Ni", "8d", 0, 0, 0.5], ["O", "16h", 0, 0.0241, 0.2618]], "relaxed_in": "r²SCAN+U (U = 2.4 eV on Ni)", "starting_structure": "a calculated one from the Materials Project"}, "values": {"mean_charges_e": {"Zn": 1.35, "Ni": 1.47, "O": -1.07}, "mean_basin_volumes_Å3": {"Zn": 10.4, "Ni": 7.5, "O": 10.9}}, "ground_state": {"method": "r²SCAN+U", "program": "our DFT code", "energy_above_hull_meV_per_atom": 0, "magnetic_order": "ferromagnetic", "kind_of_order_is_decided_in_this_method": false}, "notes_on_the_results": {"notes": ["The remaining notes are on the crystal's structure and ground state.", "The crystal's relaxation began in space group Fd-3m with 14 atoms in the primitive cell, and didn't keep that symmetry.", "The magnetic order is undecided, since the lowest states are too close to rank with confidence."]}, "run_times": {"this_property": ["Our DFT code, r²SCAN+U single point with Bader charges (14 atoms, 9×9×9 k-mesh, spin-polarised): 32 s on 16 vCPUs (AMD EPYC)."]}}